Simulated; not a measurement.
{"formula": "CsHS2O6F2", "space_group": "C2/c", "property": "infrared spectrum", "method": {"name": "r²SCAN, from the harmonic vibrations at Γ and the Born charges", "program": "dft", "known_error": "In our tests of r²SCAN on 200 measured infrared and Raman lines of 41 crystals, half of the frequencies were within 1.6% and nine in ten within 7%, soft ones worst, but no intensity was compared with a measurement."}, "notes": ["By symmetry, the optical modes are 16Ag + 17Bg, seen in Raman spectra alone; and 18Au + 18Bu, seen in infrared spectra alone.", "Only a few kinds of bond are examined in naming a mode's motion, so it may also stretch others.", "The lines are at their harmonic, transverse frequencies, and a negative one is imaginary. Stability away from Γ wasn't calculated. Intensities are areas, averaged over directions and for a mole of the formula as it's written. A relative one has the largest as 100, and is null where symmetry forbids the line. Brackets give the direction of the field that is absorbed. Only the main shares of the kinetic energy are given.", "The remaining notes are on the crystal's structure and ground state.", "The gap in r²SCAN is typically 20 to 30% too narrow, by our tests."], "caution": "Some of these results are doubtful; see the notes after them.", "values": {"infrared_active_lines": 36, "strongest_line_cm-1": null, "as_calculated_for_the_unstable_structure": {"strongest_line_cm-1": null, "its_intensity_km_per_mol": null, "total_intensity_km_per_mol": 12088, "highest_polar_longitudinal_frequency_cm-1": 1511, "lines": [{"frequency_cm-1": -303, "symmetry": "Bu (⊥ b)", "relative_intensity": 100, "raman_active": false, "kinetic_energy": "H 51%, S 29%"}, {"frequency_cm-1": -222, "symmetry": "Au (∥ b)", "relative_intensity": 16, "raman_active": false, "kinetic_energy": "H 46%, O 24%, S 23%"}, {"frequency_cm-1": -28, "symmetry": "Bu (⊥ b)", "relative_intensity": 0, "raman_active": false, "kinetic_energy": "O 55%, F 43%", "motion": "bends HS₂O₆F₂ groups"}, {"frequency_cm-1": -24, "symmetry": "Bg", "relative_intensity": null, "raman_active": true, "kinetic_energy": "O 55%, F 43%", "motion": "turns HS₂O₆F₂ groups"}, {"frequency_cm-1": 36, "symmetry": "Bg", "relative_intensity": null, "raman_active": true, "kinetic_energy": "Cs 62%, O 21%"}, {"frequency_cm-1": 44, "symmetry": "Ag", "relative_intensity": null, "raman_active": true, "kinetic_energy": "Cs 62%, O 20%"}, {"frequency_cm-1": 49, "symmetry": "Au (∥ b)", "relative_intensity": 0, "raman_active": false, "kinetic_energy": "F 46%, O 34%"}, {"frequency_cm-1": 50, "symmetry": "Bu (⊥ b)", "relative_intensity": 0, "raman_active": false, "kinetic_energy": "Cs 30%, O 30%, F 24%"}, {"frequency_cm-1": 51, "symmetry": "Bg", "relative_intensity": null, "raman_active": true, "kinetic_energy": "Cs 78%"}, {"frequency_cm-1": 58, "symmetry": "Bu (⊥ b)", "relative_intensity": 0, "raman_active": false, "kinetic_energy": "O 55%, Cs 33%"}, {"frequency_cm-1": 59, "symmetry": "Ag", "relative_intensity": null, "raman_active": true, "kinetic_energy": "O 38%, F 35%, S 23%", "motion": "turns HS₂O₆F₂ groups"}, {"frequency_cm-1": 62, "symmetry": "Au (∥ b)", "relative_intensity": 0, "raman_active": false, "kinetic_energy": "O 62%, S 30%", "motion": "shifts HS₂O₆F₂ groups"}, {"frequency_cm-1": 65, "symmetry": "Au (∥ b)", "relative_intensity": 0, "raman_active": false, "kinetic_energy": "F 47%, O 43%", "motion": "bends HS₂O₆F₂ groups"}, {"frequency_cm-1": 70, "symmetry": "Bu (⊥ b)", "relative_intensity": 0, "raman_active": false, "kinetic_energy": "O 34%, S 23%, Cs 23%", "motion": "shifts HS₂O₆F₂ groups"}, {"frequency_cm-1": 71, "symmetry": "Ag", "relative_intensity": null, "raman_active": true, "kinetic_energy": "F 36%, O 34%, Cs 18%", "motion": "turns HS₂O₆F₂ groups"}, {"frequency_cm-1": 75, "symmetry": "Au (∥ b)", "relative_intensity": 0, "raman_active": false, "kinetic_energy": "O 44%, Cs 24%, F 20%"}, {"frequency_cm-1": 75, "symmetry": "Bg", "relative_intensity": null, "raman_active": true, "kinetic_energy": "O 38%, Cs 25%, S 22%", "motion": "turns HS₂O₆F₂ groups"}, {"frequency_cm-1": 78, "symmetry": "Ag", "relative_intensity": null, "raman_active": true, "kinetic_energy": "O 62%, S 16%", "motion": "turns HS₂O₆F₂ groups"}, {"frequency_cm-1": 82, "symmetry": "Bg", "relative_intensity": null, "raman_active": true, "kinetic_energy": "O 38%, Cs 31%, S 17%"}, {"frequency_cm-1": 83, "symmetry": "Au (∥ b)", "relative_intensity": 0, "raman_active": false, "kinetic_energy": "O 49%, Cs 24%, S 21%"}, {"frequency_cm-1": 89, "symmetry": "Bu (⊥ b)", "relative_intensity": 2, "raman_active": false, "kinetic_energy": "O 50%, Cs 23%, F 22%", "motion": "bends HS₂O₆F₂ groups"}, {"frequency_cm-1": 94, "symmetry": "Bg", "relative_intensity": null, "raman_active": true, "kinetic_energy": "F 49%, O 46%", "motion": "bends HS₂O₆F₂ groups"}, {"frequency_cm-1": 97, "symmetry": "Ag", "relative_intensity": null, "raman_active": true, "kinetic_energy": "O 57%, F 42%", "motion": "bends HS₂O₆F₂ groups"}, {"frequency_cm-1": 99, "symmetry": "Au (∥ b)", "relative_intensity": 0, "raman_active": false, "kinetic_energy": "O 92%", "motion": "bends HS₂O₆F₂ groups"}, {"frequency_cm-1": 107, "symmetry": "Bu (⊥ b)", "relative_intensity": 0, "raman_active": false, "kinetic_energy": "O 82%", "motion": "bends HS₂O₆F₂ groups"}, {"frequency_cm-1": 122, "symmetry": "Ag", "relative_intensity": null, "raman_active": true, "kinetic_energy": "O 66%, S 23%", "motion": "bends HS₂O₆F₂ groups"}, {"frequency_cm-1": 126, "symmetry": "Bg", "relative_intensity": null, "raman_active": true, "kinetic_energy": "O 66%, S 24%", "motion": "bends HS₂O₆F₂ groups"}, {"frequency_cm-1": 291, "symmetry": "Ag", "relative_intensity": null, "raman_active": true, "kinetic_energy": "O 80%", "motion": "bends HS₂O₆F₂ groups"}, {"frequency_cm-1": 296, "symmetry": "Bg", "relative_intensity": null, "raman_active": true, "kinetic_energy": "O 81%", "motion": "bends HS₂O₆F₂ groups"}, {"frequency_cm-1": 386, "symmetry": "Bu (⊥ b)", "relative_intensity": 0, "raman_active": false, "kinetic_energy": "O 64%, F 34%", "motion": "bends HS₂O₆F₂ groups"}, {"frequency_cm-1": 388, "symmetry": "Au (∥ b)", "relative_intensity": 0, "raman_active": false, "kinetic_energy": "O 63%, F 34%", "motion": "bends HS₂O₆F₂ groups"}, {"frequency_cm-1": 389, "symmetry": "Bg", "relative_intensity": null, "raman_active": true, "kinetic_energy": "O 65%, F 34%", "motion": "bends HS₂O₆F₂ groups"}, {"frequency_cm-1": 391, "symmetry": "Ag", "relative_intensity": null, "raman_active": true, "kinetic_energy": "O 66%, F 34%", "motion": "bends HS₂O₆F₂ groups"}, {"frequency_cm-1": 398, "symmetry": "Bu (⊥ b)", "relative_intensity": 1, "raman_active": false, "kinetic_energy": "O 67%, F 31%", "motion": "bends HS₂O₆F₂ groups"}, {"frequency_cm-1": 398, "symmetry": "Au (∥ b)", "relative_intensity": 0, "raman_active": false, "kinetic_energy": "O 68%, F 30%", "motion": "bends HS₂O₆F₂ groups"}, {"frequency_cm-1": 449, "symmetry": "Bg", "relative_intensity": null, "raman_active": true, "kinetic_energy": "O 57%, F 29%", "motion": "bends HS₂O₆F₂ groups"}, {"frequency_cm-1": 451, "symmetry": "Ag", "relative_intensity": null, "raman_active": true, "kinetic_energy": "O 57%, F 28%", "motion": "bends HS₂O₆F₂ groups"}, {"frequency_cm-1": 538, "symmetry": "Au (∥ b)", "relative_intensity": 0, "raman_active": false, "kinetic_energy": "O 54%, F 31%, S 15%", "motion": "bends HS₂O₆F₂ groups"}, {"frequency_cm-1": 540, "symmetry": "Ag", "relative_intensity": null, "raman_active": true, "kinetic_energy": "O 53%, F 33%", "motion": "bends HS₂O₆F₂ groups"}, {"frequency_cm-1": 542, "symmetry": "Bu (⊥ b)", "relative_intensity": 0, "raman_active": false, "kinetic_energy": "O 53%, F 34%", "motion": "bends HS₂O₆F₂ groups"}, {"frequency_cm-1": 544, "symmetry": "Bg", "relative_intensity": null, "raman_active": true, "kinetic_energy": "O 52%, F 36%", "motion": "bends HS₂O₆F₂ groups"}, {"frequency_cm-1": 554, "symmetry": "Au (∥ b)", "relative_intensity": 0, "raman_active": false, "kinetic_energy": "O 67%, S 20%", "motion": "bends HS₂O₆F₂ groups"}, {"frequency_cm-1": 554, "symmetry": "Bu (⊥ b)", "relative_intensity": 1, "raman_active": false, "kinetic_energy": "O 67%, S 20%", "motion": "bends HS₂O₆F₂ groups"}, {"frequency_cm-1": 575, "symmetry": "Ag", "relative_intensity": null, "raman_active": true, "kinetic_energy": "O 69%, S 23%", "motion": "bends HS₂O₆F₂ groups"}, {"frequency_cm-1": 580, "symmetry": "Bg", "relative_intensity": null, "raman_active": true, "kinetic_energy": "O 70%, S 22%", "motion": "bends HS₂O₆F₂ groups"}, {"frequency_cm-1": 640, "symmetry": "Bu (⊥ b)", "relative_intensity": 9, "raman_active": false, "kinetic_energy": "O 70%", "motion": "bends HS₂O₆F₂ groups"}, {"frequency_cm-1": 652, "symmetry": "Au (∥ b)", "relative_intensity": 10, "raman_active": false, "kinetic_energy": "O 64%, F 17%", "motion": "bends HS₂O₆F₂ groups"}, {"frequency_cm-1": 695, "symmetry": "Ag", "relative_intensity": null, "raman_active": true, "kinetic_energy": "O 84%"}, {"frequency_cm-1": 699, "symmetry": "Bg", "relative_intensity": null, "raman_active": true, "kinetic_energy": "O 85%"}, {"frequency_cm-1": 757, "symmetry": "Ag", "relative_intensity": null, "raman_active": true, "kinetic_energy": "S 44%, F 44%", "motion": "stretches S–F"}, {"frequency_cm-1": 768, "symmetry": "Bg", "relative_intensity": null, "raman_active": true, "kinetic_energy": "S 45%, F 42%", "motion": "stretches S–F"}, {"frequency_cm-1": 794, "symmetry": "Bu (⊥ b)", "relative_intensity": 21, "raman_active": false, "kinetic_energy": "F 35%, S 31%, O 29%", "motion": "stretches S–F"}, {"frequency_cm-1": 797, "symmetry": "Au (∥ b)", "relative_intensity": 0, "raman_active": false, "kinetic_energy": "F 32%, O 32%, S 28%", "motion": "stretches S–F"}, {"frequency_cm-1": 1057, "symmetry": "Au (∥ b)", "relative_intensity": 0, "raman_active": false, "kinetic_energy": "H 51%, O 42%"}, {"frequency_cm-1": 1066, "symmetry": "Bu (⊥ b)", "relative_intensity": 0, "raman_active": false, "kinetic_energy": "H 65%, O 29%", "motion": "bends HS₂O₆F₂ groups"}, {"frequency_cm-1": 1069, "symmetry": "Ag", "relative_intensity": null, "raman_active": true, "kinetic_energy": "O 87%", "motion": "stretches S–O"}, {"frequency_cm-1": 1073, "symmetry": "Bg", "relative_intensity": null, "raman_active": true, "kinetic_energy": "O 87%", "motion": "stretches S–O"}, {"frequency_cm-1": 1079, "symmetry": "Bu (⊥ b)", "relative_intensity": 8, "raman_active": false, "kinetic_energy": "O 51%, H 39%", "motion": "stretches S–O symmetrically"}, {"frequency_cm-1": 1085, "symmetry": "Au (∥ b)", "relative_intensity": 2, "raman_active": false, "kinetic_energy": "H 53%, O 39%"}, {"frequency_cm-1": 1241, "symmetry": "Ag", "relative_intensity": null, "raman_active": true, "kinetic_energy": "O 62%, S 38%", "motion": "stretches S–O symmetrically"}, {"frequency_cm-1": 1265, "symmetry": "Bg", "relative_intensity": null, "raman_active": true, "kinetic_energy": "O 60%, S 40%", "motion": "stretches S–O symmetrically"}, {"frequency_cm-1": 1353, "symmetry": "Au (∥ b)", "relative_intensity": 2, "raman_active": false, "kinetic_energy": "O 52%, S 39%", "motion": "stretches S–O antisymmetrically"}, {"frequency_cm-1": 1358, "symmetry": "Bu (⊥ b)", "relative_intensity": 10, "raman_active": false, "kinetic_energy": "O 52%, S 40%", "motion": "stretches S–O antisymmetrically"}, {"frequency_cm-1": 1365, "symmetry": "Ag", "relative_intensity": null, "raman_active": true, "kinetic_energy": "O 54%, S 46%", "motion": "stretches S–O antisymmetrically"}, {"frequency_cm-1": 1374, "symmetry": "Bu (⊥ b)", "relative_intensity": 8, "raman_active": false, "kinetic_energy": "O 35%, S 35%, H 30%", "motion": "stretches S–O symmetrically"}, {"frequency_cm-1": 1377, "symmetry": "Bg", "relative_intensity": null, "raman_active": true, "kinetic_energy": "O 54%, S 46%", "motion": "stretches S–O antisymmetrically"}, {"frequency_cm-1": 1383, "symmetry": "Au (∥ b)", "relative_intensity": 12, "raman_active": false, "kinetic_energy": "O 35%, S 35%, H 30%", "motion": "stretches S–O"}, {"frequency_cm-1": 1498, "symmetry": "Bu (⊥ b)", "relative_intensity": 4, "raman_active": false, "kinetic_energy": "H 87%", "motion": "bends HS₂O₆F₂ groups"}, {"frequency_cm-1": 1501, "symmetry": "Au (∥ b)", "relative_intensity": 1, "raman_active": false, "kinetic_energy": "H 87%", "motion": "bends HS₂O₆F₂ groups"}]}}, "structure": {"cell": {"a": 13.642, "b": 7.655, "c": 9.483, "beta": 129.38}, "sites": [["Cs", "4e", 0, 0.1156, 0.25], ["H", "4c", 0.25, 0.25, 0], ["S", "8f", 0.1711, 0.3474, 0.7179], ["O", "8f", 0.0768, 0.2142, 0.6455], ["O", "8f", 0.2193, 0.3853, 0.6245], ["O", "8f", 0.2263, 0.1641, 0.0811], ["F", "8f", 0.1015, 0.4784, 0.2015]], "relaxed_in": "r²SCAN", "starting_structure": "a calculated one from the Materials Project"}, "ground_state": {"method": "r²SCAN", "program": "dft", "energy_above_hull_meV_per_atom": 0, "magnetic_order": "none"}, "notes_on_the_results": {"notes": ["The mode at 303i cm⁻¹ would give the strongest line if its frequency were real. No line or strength counts as a value, since the structure is unstable.", "The Born charges, as means over directions and each element's atoms, are 1.37 for Cs, 1.09 for H, 3.26 for S, −1.21 for O and −0.87 for F. A line's dipole needn't follow from the mean Born charges, since their principal values run from 0.19 to 2.72 for H, from −2.67 to −0.60 for O and from −1.69 to −0.44 for F.", "An imaginary frequency means that in r²SCAN the crystal would distort along that vibration. Moving the atoms along the vibration at 303i cm⁻¹ would lower the space group to Cc.", "A proton lies in a short hydrogen bond, which harmonic vibrations describe poorly."]}, "run_times": {"this_property": ["r²SCAN DFPT Γ-point phonons, permittivity and Born charges with their ground state (24 atoms, 3×3×3 k-mesh, further k-points of its own for the field's response): 45 s on 16 vCPUs (AMD EPYC)."]}}